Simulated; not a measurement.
{"formula": "Ba6IrS2Br3", "space_group": "C2/m", "property": "Mössbauer parameters", "of": {"nucleus": "193Ir"}, "method": {"name": "r²SCAN+rVV10", "program": "our DFT code", "known_error": "In our tests its isomer shifts missed 7 measured ones by 0.12 mm/s on average, of a range of 2.5, but none was in an alloy."}, "notes": ["The parameters are for atoms at rest. They are calculated with harder PAW data than usual. Velocities are for the γ ray of 73 keV. The splitting has the sign of eQVzz, for the ground level's tabulated quadrupole moment Q of +751 mb (Stone, IAEA, INDC(NDS)-0833, 2021).", "The hyperfine field rests on the calculated magnetic order, leaves out its orbital and dipolar parts, which can be as large, and isn't given as a value. It has hardly been tested at this nucleus, and may be several times off.", "The isomer shift is against Ir metal, from the density at the nucleus by a straight line that is fitted to the measured shifts of 7 sites. So few sites make the known error itself unsure, and five of them are complex ions, which we calculated in salts of our own choice. We have compared this nucleus's splitting with measurement in only one oxide, where they agreed.", "Spin–orbit coupling is left out, which can move the gradients at and beside Ir. In our tests it moved some heavy elements' by next to nothing, and Bi's in Bi₂Se₃ by over half.", "The gradients are those of the magnetic state, whose order, uneven filling of the orbitals or slight distortion can give a site a gradient or an asymmetry that the structure's symmetry forbids.", "In our repeats, our DFT code's and VASP's largest splittings of this nucleus differed by over a quarter in 8 of 34 crystals.", "Where the asymmetry is near 1, the signs and Vzz's axis say little.", "The remaining notes are on the crystal's structure and ground state.", "r²SCAN+rVV10 can give a metal moments that are too large, or that the real one lacks, and can choose the wrong order."], "caution": "The crystal's structure or ground state is in some doubt; see the notes after the results.", "structure": {"cell": {"a": 7.945, "b": 13.655, "c": 8.233, "beta": 109.38}, "sites": [["Ba", "4i", 0.2561, 0, 0.781], ["Ba", "8j", 0.2294, 0.1574, 0.2121], ["Ir", "2a", 0, 0, 0], ["S", "4g", 0, 0.3311, 0], ["Br", "2d", 0, 0.5, 0.5], ["Br", "4h", 0, 0.1736, 0.5]], "relaxed_in": "r²SCAN+rVV10", "starting_structure": "a calculated one from the Alexandria database"}, "values": {"sites": {"Ir": {"isomer_shift_mm_per_s": 3.05, "contact_hyperfine_field_T": null}}}, "ground_state": {"method": "r²SCAN+rVV10", "program": "our DFT code", "energy_above_hull_meV_per_atom": 13, "magnetic_order": "ferromagnetic", "kind_of_order_is_decided_in_this_method": false}, "notes_on_the_results": {"notes": ["At Ir the calculation gives a contact hyperfine field of −81.8 T, counted as positive along the crystal's net spin moment.", "By Löwdin's projections, Ir's d orbitals hold 8.26 electrons, and dxy + dx²−y² − (dxz + dyz)/2 − dz² is 0.00, with z along the axis of Vzz. These counts move charge from anions to cations, so they compare only between sites with like neighbours, and to about 0.03 electron. A positive imbalance makes Vzz more positive, but uneven p orbitals, which aren't counted, often outweigh it.", "The remaining notes are on the crystal's structure and ground state.", "The magnetic order is undecided, since a rougher run with opposed spins, which are slight within the atomic spheres, ended near or below parallel spins and wasn't followed up.", "Spin–orbit coupling takes the ground state's density of states at the Fermi level from 0.38 to 0.26 per eV per atom."]}, "run_times": {"this_property": ["Our DFT code, r²SCAN+rVV10 single point with electric field gradients, 2 runs (12 atoms, spin-polarised, 800 eV cutoff): 3.5 min (240 k-points) and 9.6 min (8×8×8 k-mesh) on 16 vCPUs.", "Our DFT code, r²SCAN+rVV10 single point (12 atoms, 240 k-points, spin-polarised): 2.5 min on 16 vCPUs (Intel Xeon).", "Together these used 4.2 vCPU-hours."]}}